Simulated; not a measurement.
{"formula": "Sm2Pd2In", "space_group": "P4/mbm", "property": "plasma frequency and Fermi velocity", "method": {"name": "r²SCAN", "program": "Our DFT code and BoltzTraP2 26.3.1", "known_error": "In our tests on 28 metals, its plasma frequencies missed the measured ones by 13% in the median and were mostly too high, most of all in the magnets Fe and FeSn, at 1.7 and 2.6 times the measured."}, "notes": ["BoltzTraP2 interpolated the bands from 612 irreducible k-points. The sums over the Fermi surface are at 300 K, without spin–orbit coupling. The plasma frequency is Drude's, unscreened. All electrons are taken to have one mean free path λ, which isn't calculated. Correlations that make electrons heavier are left out.", "The remaining notes are on the crystal's structure and ground state.", "Sm is calculated as trivalent, with its 4f electrons held in the core, so their moment and levels are left out. Its PAW file is pslibrary's, regenerated with an added f projector that was set by agreement with VASP."], "caution": "The crystal's structure or ground state is in some doubt; see the notes after the results.", "values": {"plasma_frequency_eV": 3.69, "rms_fermi_velocity_1e5_m_per_s": 4.62, "resistivity_times_mean_free_path_1e-16_ohm_m2": 18.5, "lowest_plasma_frequency_eV": 3.47, "highest_plasma_frequency_eV": 4.11, "resistivity_times_mean_free_path_along_best_axis_1e-16_ohm_m2": 15.7, "resistivity_times_mean_free_path_along_worst_axis_1e-16_ohm_m2": 20.2}, "structure": {"cell": {"a": 7.764, "c": 3.798}, "sites": [["Sm", "4g", 0.1756, 0.6756, 0], ["Pd", "4h", 0.3731, 0.8731, 0.5], ["In", "2b", 0, 0, 0.5]], "relaxed_in": "r²SCAN", "starting_structure": "a calculated one from the Materials Project"}, "ground_state": {"method": "r²SCAN", "program": "our DFT code", "energy_above_hull_meV_per_atom": 0, "magnetic_order_without_4f_moments": "none"}, "notes_on_the_results": {"notes": ["The plasma frequency is 3.47 eV in the ab plane and 4.11 along c, with a root mean square of 3.69. On their own k-mesh, these sums have 0.56 states per eV and atom at the Fermi level.", "The resistivity times λ is 20.2 × 10⁻¹⁶ Ω m² in the ab plane and 15.7 along c, with a harmonic mean of 18.5.", "The remaining notes are on the crystal's structure and ground state.", "Learned potentials relaxed some other structures of this formula and put them higher, and DFT didn't calculate them, so one may still be lower."]}, "run_times": {"this_property": ["Our DFT code, r²SCAN single point with band energies (10 atoms, 192 k-points, bands at 42 k-points): 22 s on 4 vCPUs (AMD EPYC).", "Our DFT code, r²SCAN single point with band energies, 6 runs (10 atoms, 192 k-points): from 13 s (bands at 237 k-points) to 21 s (bands at 612 k-points) on 16 vCPUs (AMD EPYC), summing to 95 s.", "BoltzTraP2, band interpolation and Boltzmann transport, 4 runs (10 atoms): from 4 s (7 bands, 42 irreducible k-points) to 9 s (8 bands, 612 irreducible k-points) on 4 vCPUs (AMD EPYC), summing to 25 s.", "Together these used 28 vCPU-minutes."]}}